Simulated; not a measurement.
{"formula": "Na5FeF8", "space_group": "Cmmm", "property": "electric field gradients and quadrupole couplings", "method": {"name": "r²SCAN+U (U = 2.5 eV on Fe)", "program": "dft", "known_error": "In our tests on 74 crystals, none a known magnet or with a U, 83 quadrupole couplings lay typically 10% from the measured ones, but small ones can be far off, and in four salts with nearly degenerate d orbitals Fe's Mössbauer splittings were mostly 1.6 to 3 times too large."}, "notes": ["The gradients are for atoms at rest. Vzz is the tensor's principal value of largest size. A coupling is the size of eQVzz/h, for the isotope's tabulated quadrupole moment Q (Stone, IAEA, INDC(NDS)-0833, 2021). A site's number counts its element's sites in the structure's order.", "The gradients are those of the magnetic state, whose order, uneven filling of the orbitals or slight distortion can give a site a gradient or an asymmetry that the structure's symmetry forbids. Where it makes a site's atoms differ, the largest is given. An NQR line leaves out the hyperfine field of that order, which would split it.", "The remaining notes are on the crystal's structure and ground state.", "In our tests on five chlorides and bromides, the gap in r²SCAN with a U was up to 1.5 eV too narrow. We have tested no fluoride, whose gap may be several eV too narrow.", "r²SCAN+U can choose the wrong magnetic order, or give one to a crystal that really has none."], "caution": "Some of these results are doubtful; see the notes after them.", "values": {"sites": {"Na1": {"Vzz_1e21_V_per_m2": 1.41, "asymmetry": 0.83, "Vzz_axis": "along a", "isotope": "23Na", "quadrupole_coupling_size_MHz": 3.54, "highest_NQR_line_MHz": 1.96}, "Na2": {"Vzz_1e21_V_per_m2": 0.48, "asymmetry": 0.58, "Vzz_axis": "at 71° to its shortest bond (to F)", "isotope": "23Na", "quadrupole_coupling_size_MHz": 1.2, "highest_NQR_line_MHz": 0.635}, "Fe": {"Vzz_1e21_V_per_m2": 2.41, "asymmetry": 0.83}, "F1": {"Vzz_1e21_V_per_m2": -1.16, "asymmetry": 0.03}, "F2": {"Vzz_1e21_V_per_m2": 4.67, "asymmetry": 0.05}, "F3": {"Vzz_1e21_V_per_m2": 5.59, "asymmetry": 0.41}}}, "structure": {"cell": {"a": 6.497, "b": 9.233, "c": 6.544}, "sites": [["Na", "2a", 0, 0, 0], ["Na", "8m", 0.25, 0.25, 0.2403], ["Fe", "2d", 0, 0, 0.5], ["F", "4i", 0, 0.2364, 0], ["F", "4j", 0, 0.2129, 0.5], ["F", "8o", 0.2048, 0, 0.2856]], "relaxed_in": "r²SCAN+U (U = 2.5 eV on Fe)", "starting_structure": "a calculated one, made by putting other elements into a structure from the Materials Project or the Crystallography Open Database and relaxing it with the learned potential PET-OMat"}, "ground_state": {"method": "r²SCAN+U", "program": "dft", "energy_above_hull_meV_per_atom": 39, "magnetic_order": "ferromagnetic", "kind_of_order_is_decided_in_this_method": false}, "notes_on_the_results": {"notes": ["Where the asymmetry is near 1, Vzz's sign and axis say little.", "The remaining notes are on the crystal's structure and ground state.", "The magnetic order is undecided, since the lowest states are too close to rank with confidence.", "The gap depends on the order: in r²SCAN+U and on the same k-points, another state, with opposed spins and no net moment, has a gap that is 0.05 eV wider."]}, "run_times": {"this_property": ["r²SCAN+U single point with electric field gradients (14 atoms, 256 k-points, spin-polarised): 22 s on 16 vCPUs (Intel Xeon)."]}}